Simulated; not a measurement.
{"formula": "Li4AgAl", "space_group": "Immm", "property": "plasma frequency and Fermi velocity", "method": {"name": "r²SCAN", "program": "The DFT code and BoltzTraP2 26.3.1", "known_error": "In our tests on 28 metals, its plasma frequencies missed the measured ones by 13% in the median and were mostly too high, most of all in the magnets Fe and FeSn, at 1.7 and 2.6 times the measured."}, "notes": ["BoltzTraP2 interpolated the bands from 2533 irreducible k-points. The sums over the Fermi surface are at 300 K, without spin–orbit coupling. The plasma frequency is Drude's, unscreened. All electrons are taken to have one mean free path λ, which isn't calculated. Correlations that make electrons heavier are left out."], "values": {"plasma_frequency_eV": 5.43, "rms_fermi_velocity_1e5_m_per_s": 7.98, "resistivity_times_mean_free_path_1e-16_ohm_m2": 14.2, "lowest_plasma_frequency_eV": 4.02, "highest_plasma_frequency_eV": 6.6, "resistivity_times_mean_free_path_along_best_axis_1e-16_ohm_m2": 10.3, "resistivity_times_mean_free_path_along_worst_axis_1e-16_ohm_m2": 23.1}, "structure": {"cell": {"a": 4.566, "b": 5.306, "c": 7.914}, "sites": [["Li", "8l", 0, 0.2488, 0.3318], ["Ag", "2a", 0, 0, 0], ["Al", "2d", 0.5, 0, 0.5]], "relaxed_in": "r²SCAN", "starting_structure": "a calculated one from the Open Quantum Materials Database"}, "ground_state": {"method": "r²SCAN", "program": "dft", "energy_above_hull_meV_per_atom": 0, "magnetic_order": "none"}, "notes_on_the_results": {"notes": ["The plasma frequency is 6.60 eV along b, 5.37 along a and 4.02 along c, with a root mean square of 5.43. On their own k-mesh, these sums have 0.28 states per eV and atom at the Fermi level.", "The resistivity times λ is 10.3 × 10⁻¹⁶ Ω m² along b, 14.0 along a and 23.1 along c, with a harmonic mean of 14.2."]}, "run_times": {"this_property": ["r²SCAN single point with band energies (6 atoms, 576 k-points, bands at 129 k-points): 11 s on 4 vCPUs (Intel Xeon).", "r²SCAN single point with band energies, 6 runs (6 atoms, 576 k-points): from 5 s (bands at 320 k-points) to 25 s (bands at 863 k-points) on 16 vCPUs (Intel Xeon), summing to 72 s.", "BoltzTraP2, band interpolation and Boltzmann transport, 4 runs (6 atoms, 4 bands): from 10 s (863 irreducible k-points) to 39 s (2,533 irreducible k-points) on 4 vCPUs, summing to 78 s.", "Together these used 25 vCPU-minutes."]}}